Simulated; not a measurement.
{"formula": "K3(AsF6)Cl2", "space_group": "C2/m", "property": "effective masses", "method": {"name": "r²SCAN without spin–orbit coupling or phonons, as the bare bands' conductivity masses, averaged over each edge's carriers at 300 K", "program": "The DFT code and BoltzTraP2 26.3.1", "known_error": "We have no test on bands as narrow as its holes', whose masses depend strongly on the functional, and whose real carriers often hop as small polarons, while in our tests the electrons' masses of 12 semiconductors were 8% off HSE06's."}, "notes": ["A carrier's mass is the harmonic mean over directions.", "The distance to the next band is the least at one k-point, among the states within 0.1 eV of the edge.", "Values are capped at 50 mₑ. A heavier mass is only rough, and the interpolation's noise can make it far too light.", "The remaining notes are on the crystal's structure and ground state.", "The gap of a halide in r²SCAN is typically 25 to 35% too narrow, by our tests."], "values": {"electron_mass_mₑ": 1.2, "electron_masses_by_direction_mₑ": {"along b": 1.1, "at 17° from c": 1.1, "at 17° from the normal to the bc plane": 1.2}, "electron_density_of_states_mass_mₑ": 1.1, "effective_density_of_conduction_states_at_300_K_per_cm3": 2.8e+19, "conduction_bottom_at": "Γ", "distance_to_the_next_conduction_band_eV": 1.88, "hole_mass_mₑ": 5.4, "hole_masses_by_direction_mₑ": {"along b": 2.6, "along c": 6.4, "along a": "over 50"}, "hole_density_of_states_mass_mₑ": 6.2, "effective_density_of_valence_states_at_300_K_per_cm3": 3.9e+20, "valence_top_at": "Γ", "distance_to_the_next_valence_band_eV": 0.15}, "structure": {"cell": {"a": 14.949, "b": 7.419, "c": 4.664, "beta": 89.73}, "sites": [["K", "2a", 0, 0, 0], ["K", "4f", 0.25, 0.25, 0.5], ["As", "2d", 0, 0.5, 0.5], ["Cl", "4i", 0.1968, 0, 0.9919], ["F", "4i", 0.3978, 0, 0.3222], ["F", "8j", 0.0412, 0.332, 0.2737]], "relaxed_in": "r²SCAN", "starting_structure": "a calculated one from the Alexandria database"}, "ground_state": {"method": "r²SCAN", "program": "dft", "energy_above_hull_meV_per_atom": 59, "magnetic_order": "none"}, "notes_on_the_results": {"notes": ["Holes, whose edge lies at Γ: 2.57 mₑ along b, 6.42 along c and 160 along a, with a harmonic mean of 5.45. Their density-of-states mass, with all bands and valleys, is 6.20 mₑ. At the edge's own wavevector, the next band lies 0.28 eV lower. Among the states within 0.1 eV of the edge, that vertical distance falls to about 0.15 eV."]}, "run_times": {"this_property": ["r²SCAN single point with band energies (12 atoms, 36 k-points, bands at 60 k-points): 18 s on 4 vCPUs (Intel Xeon).", "r²SCAN single point with band energies, 4 runs (12 atoms, 36 k-points): from 11 s to 17 s (both of those: bands at 320 k-points) on 16 vCPUs (Intel Xeon), summing to 55 s.", "BoltzTraP2, band interpolation and Boltzmann transport (12 atoms, 5 bands, 345 irreducible k-points): 4 s on 4 vCPUs (AMD EPYC).", "Together these used 16 vCPU-minutes."]}}